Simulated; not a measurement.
{"formula": "CaAu2F8", "space_group": "Pnnm", "property": "spin–orbit splittings at the band edges", "method": {"name": "r²SCAN with spin–orbit coupling", "program": "dft", "known_error": "In our tests on 11 semiconductors with no atom heavier than tellurium, r²SCAN's split-off energies were typically 5% under the measured ones (in Carrier and Wei, arXiv:cond-mat/0403409), while its gaps are usually too narrow, and its spin splittings have had only one test against measurement (Sakano et al., arXiv:1205.3005)."}, "notes": ["The bands, and so the gap, were made self-consistent with spin–orbit coupling, with no atom moved.", "The crystal has an inversion, which with time reversal keeps every level twofold, so no band's spins are split.", "Coordinates of k are in the reciprocal axes of the conventional cell.", "The remaining notes are on the crystal's structure and ground state.", "In our tests on compounds of Rh, Ir, Pd, Pt or Au with oxygen or a halogen, the gap in r²SCAN was typically 30 to 50% narrower than HSE06's, which may itself be too wide.", "With spin–orbit coupling a gap in r²SCAN is usually too narrow, so it needn't be nearer the real one than the gap without."], "caution": "The crystal's structure or ground state is in some doubt; see the notes after the results.", "structure": {"cell": {"a": 5.538, "b": 10.962, "c": 5.667}, "sites": [["Ca", "2a", 0, 0, 0], ["Au", "4g", 0.1868, 0.3073, 0], ["F", "8h", 0.1559, 0.1776, 0.2281], ["F", "8h", 0.2146, 0.432, 0.2394]], "relaxed_in": "r²SCAN", "starting_structure": "a guess, made by putting other elements into another crystal's structure, and relaxing or resizing it with learned potentials"}, "values": {"r²SCAN_gap_without_the_coupling_eV": 3.04, "r²SCAN_gap_with_the_coupling_eV": 2.84, "valence_top_at": "near k = (0.33, 0.5, 0.5)", "conduction_bottom_at": "near k = (0, 0, 0.46)", "valence_spin_splitting_meV": 0, "valence_spin_splitting_coefficient_α_eV_Å": 0, "conduction_spin_splitting_meV": 0, "conduction_spin_splitting_coefficient_α_eV_Å": 0}, "ground_state": {"method": "r²SCAN", "program": "dft", "energy_above_hull_meV_per_atom": 28, "magnetic_order": "none"}, "notes_on_the_results": {"notes": ["Without the coupling, neither edge is a threefold level that lies clear of the other bands, so no split-off energy is given.", "The remaining notes are on the crystal's structure and ground state.", "The crystal's relaxation began in space group P2_1/c with 22 atoms in the primitive cell, and ended within 0.03 Å of the higher symmetry of space group Pnnm.", "The crystal lies 28 meV per atom above another structure of this formula, one built by analogy with a form of CdAu₂F₈, in space group P4/mcc."]}, "run_times": {"this_property": ["r²SCAN+SOC single point with band energies (22 atoms, 36 k-points, with a search for the band edges over many further k-points): 23 s on 16 vCPUs (AMD EPYC)."]}}